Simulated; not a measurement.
{"formula": "SbOF3", "space_group": "P-1", "property": "band gap under pressure", "method": {"name": "r²SCAN+rVV10, from cells of slightly less and more volume with the shape and atoms relaxed, at 0 K", "program": "dft", "known_error": "In our tests of r²SCAN on nine mostly stiff crystals without moments, the gap's dE/d ln V was on average 1.0 eV from the measured one and its dE/dP 7 meV per GPa, though a soft crystal's error per GPa can be many times that."}, "notes": ["Its molecules, chains or layers are only weakly bound to one another, so the modulus, and any slope per GPa, is rough.", "The slopes leave out spin–orbit coupling, which can change them.", "The remaining notes are on the crystal's structure and ground state.", "The gap of a halide in r²SCAN+rVV10 is typically 25 to 35% too narrow, by our tests."], "caution": "Some of these results are doubtful; see the notes after them.", "structure": {"cell": {"a": 5.428, "b": 7.787, "c": 8.277, "alpha": 95.44, "beta": 115.02, "gamma": 100.42}, "sites": [["Sb", "2i", 0.0284, 0.0281, 0.2103], ["Sb", "2i", 0.0877, 0.3159, 0.5736], ["O", "2i", 0.0314, 0.7688, 0.6785], ["O", "2i", 0.1288, 0.8903, 0.3969], ["F", "2i", 0.0641, 0.8587, 0.0159], ["F", "2i", 0.184, 0.4475, 0.8003], ["F", "2i", 0.2336, 0.559, 0.5192], ["F", "2i", 0.3437, 0.1038, 0.9061], ["F", "2i", 0.4011, 0.1293, 0.2699], ["F", "2i", 0.4458, 0.2766, 0.6463]], "relaxed_in": "r²SCAN+rVV10", "starting_structure": "a calculated one from the Alexandria database"}, "values": {"gap_slope_with_pressure_meV_per_GPa": -16.2, "gap_slope_with_log_volume_eV": 0.28, "least_direct_gap_slope_with_log_volume_eV": -0.08, "hydrostatic_bulk_modulus_GPa": 17.3}, "ground_state": {"method": "r²SCAN+rVV10", "program": "dft", "energy_above_hull_meV_per_atom": 33, "band_gap_eV": 3.66, "band_gap_with_spin_orbit_eV": 3.67, "magnetic_order": "none"}, "notes_on_the_results": {"notes": ["With 2% less and more volume (steps of 0.02 in ln V), and the shape and atoms relaxed, the pressure changes by +0.38 and −0.31 GPa, which is a bulk modulus of 17.3 GPa. Each 1% of volume changes a by 0.58%, b by 0.11% and c by 0.07%, and the angles too.", "The r²SCAN+rVV10 gap changes by −5 meV when squeezed and by +6 meV when stretched, so dE/d ln V is 0.28 eV and dE/dP is −16.2 meV per GPa.", "The least direct gap changes by +2 meV when squeezed and by −1 meV when stretched, so its dE/d ln V is −0.08 eV and its dE/dP is 4.6 meV per GPa.", "A slope of under 1 eV in the volume is within the method's error, so even its sign is unsure.", "The remaining notes are on the crystal's structure and ground state.", "The crystal's relaxation moved far from the starting structure.", "Another structure of this formula, one built by analogy with a form of IOF₃, in space group P2_12_12_1, whose strongest bonds, judged by their lengths, form a three-dimensional network, lies 27 meV per atom below the crystal."]}, "run_times": {"this_property": ["r²SCAN+rVV10 relaxation in a fixed cell, 11 runs (20 atoms, 140 k-points): from 20 s (1 step) to 58 s (6 steps) on 16 vCPUs (AMD EPYC), summing to 7.5 min.", "r²SCAN+rVV10 single point with band energies, 3 runs (20 atoms, 40 k-points): from 10 s (bands at 67 k-points) to 15 s (bands at 82 k-points) on 16 vCPUs (AMD EPYC), summing to 36 s.", "Together these used 2.2 vCPU-hours."]}}